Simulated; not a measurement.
{"fragment": "SiH3SiHSiH3", "formula": "Si3H7", "covered_by": "Cl*, 10 in the cell, or 8.5 a nm²", "face": "CoSi(100)", "about": "Part of a network of reactions for the thermal atomic layer deposition of CoSi on itself. The slab was cut from the crystal at rev-vdW-DF2's lattice (a = 4.419 Å), and is 7.5 Å thick, with its lowest 50% of atoms held and Co and Si outermost. In rev-vdW-DF2 it had the lowest surface energy, by only 1 to 3%, of 29 endings of 6 low-index faces that aren't polar, each in its smallest cell, at chemical potentials midway between those of the film's equilibria with its two neighbouring solids. In rev-vdW-DF2's tests of this slab with Cl, CO and an adatom, a finer k-mesh than the energies' moved an energy of adsorption by up to 0.008 eV (0.5%), a wider cell (where the site was the same) by 0.005 eV (0.3%), and more held layers by 0.01 eV (0.7%), where the percentages are of those energies' mean size. The clean slab has no moment in rev-vdW-DF2, but r²SCAN+rVV10 has a magnetic state that is 20 meV an atom lower, which isn't used.", "method": "Plane-wave PAW DFT in our DFT code. rev-vdW-DF2 made the structures and vibrations, from starts that learned potentials proposed, and r²SCAN+rVV10, optB88-vdW and RPBE are single points on those structures. optB88-vdW is close kin to rev-vdW-DF2, so their agreement shows little. RPBE has no dispersion, so it binds large fragments too weakly, to the slab and to each other. A star marks what is adsorbed. Energies are electronic, with no zero-point energy unless they say so. PET-MAD ran with D3 dispersion. The slab is Co48Si48, with its lowest 48 atoms held, in a cell of 1.17 nm² by 25 Å, with a dipole correction. Its k-mesh is 2×2 shifted for structures and 3×3 for energies, which are extrapolated from a Gaussian smearing of 0.2 eV. Each energy had a search for lower electronic states. rev-vdW-DF2's also tested for a magnet, and the other methods have spin only where it found one. In a bond or a structure the slab's atoms are marked (s) and the layer's (l), and z is from the slab's highest atom under the layer alone. Atoms count as bonded within 1.22 times the sum of their covalent radii plus 0.1 Å, and hollows of different stacking aren't told apart. Wavenumbers are with the slab held still, so by the reduced mass the stretch of a bond to one of its atoms is too low, by up to about half where that atom is much the lighter. The layer is held still too, so the stretch of a heavy atom's bond to one of its light atoms can be several times too low. The layer's copies are spectators, and whatever the equation names is added to them. Every structure has that same count, which stay whole on the slab but are arranged anew, and its energy is taken against the layer alone, as its own search arranged it, which needn't be the lowest way. What is added can squeeze the spectators into the rest of a small cell, which can cost more than on a wide face at this coverage. Only a metal atom that is added, bare or in a complex, may bond to spectators, and not if one of its ligands is their like. Any other bond to one counts as another species, and so as another step. Whether such a layer would form, or last at a process's temperature, isn't tested here.", "the_layer_alone_in_rev-vdW-DF2": {"copies_by_their_bonds": {"Cl to 1 Co and 1 Si": 8, "Cl to 1 Si": 2}, "it_rebuilds_the_face": "It moves atoms of the slab by up to about 1.1 Å."}, "known_errors": ["Against 9 binding energies of H, O and small molecules on Ru, Rh and Ir, derived from measurements, the mean absolute error was 0.33 eV (29% of the mean size) in rev-vdW-DF2, 0.49 (43%) in r²SCAN+rVV10, 0.33 (29%) in optB88-vdW and 0.29 (25%) in RPBE. In rev-vdW-DF2, all of them were too strong. RPBE's error is mostly that of NH₃ and two alkanes, which it binds too weakly or not at all. In rev-vdW-DF2, 7 differences between them of over 0.2 eV (0.61 on average) were 25% off, and 100% had the right sign. So rev-vdW-DF2 missed our pass mark (0.2 eV and 25%, with differences under 50% off and 85% right in sign). Trends between faces are barely tested. No measured case had a halogen, a precursor or a large ligand, or was on Mo or a compound.", "That check is of clean faces. Among spectators only two values were checked, water's binding among O on Ru and CO's barrier to burning among O on Rh (with 0.44 of a layer, against the measured 0.5), and the mean absolute error was 0.18 eV (20% of the mean size) in rev-vdW-DF2, 0.33 (37%) in r²SCAN+rVV10, 0.18 (21%) in optB88-vdW and 0.27 (30%) in RPBE. These are too few for a pass.", "A lower arrangement may exist. A fragment that is no step's reactant has seldom had such a start.", "Of 161 random states and tops on covered faces, a search twice as long from another seed found one lower by over 0.1 eV for 29 (18%), by 1.12 eV at most, and only a higher one for 25. It found one for 1 of the 2 that had none.", "In 14 random cases with no spin in the narrower cells, VASP's r²SCAN+rVV10 gave the saddles' heights over their two ends within 0.008 eV of this program's on average (1.0% of their mean size), and 0.04 eV at worst."], "search": "The learned potential PET-MAD relaxed 124 starts, and then 96 changes to the lowest. Some were set aside, as it bonded to a spectator (43 starts); a spectator rose out of contact with the slab (25 starts); one of the slab's atoms left its site (6 starts); two spectators came within bonding distance (2 starts); it broke up (1 start). Another learned potential relaxed the lowest again. DFT relaxed 2 of the proposed structures.", "reaction": "3 SiH4(g) → SiH3SiHSiH3* + 2.5 H2(g)", "its_energy_eV": {"covered": {"rev-vdW-DF2": 0.1, "r²SCAN+rVV10": 0.0, "optB88-vdW": 0.5, "RPBE": 2.27, "range": "2.27 eV, 316% of their mean size (0.50 eV without RPBE)", "signs": "too near zero to tell"}, "clean": {"rev-vdW-DF2": -3.5, "r²SCAN+rVV10": -3.95, "optB88-vdW": -3.07, "RPBE": -2.16}}, "rise_from_the_clean_face_eV": {"rev-vdW-DF2": 3.6, "r²SCAN+rVV10": 3.95, "optB88-vdW": 3.57, "RPBE": 4.43, "range": "0.86 eV, 22% of their mean size (0.38 eV without RPBE)", "signs": "agree"}, "in_rev-vdW-DF2": {"bonded": "Si to 1 Co and 1 Si; H to 1 Co (×2); Si to 2 Co and 2 Si", "bonded_on_the_clean_face": "Si to 1 Co and 1 Si; H to 1 Co (×3); Si to 2 Co and 3 Si; Si to 1 Co", "bonds_to_the_slab_Å": {"Si1–Co(s)": [2.31], "Si1–Si(s)": [2.76], "H3–Co(s)": [1.55], "Si5–Co(s)": [2.33, 2.45], "Si5–Si(s)": [2.57, 2.92], "H6–Co(s)": [1.57]}, "own_bonds_Å": {"Si1–H2": 1.49, "Si1–H3": 1.73, "Si1–H4": 1.49, "Si1–Si5": 2.47, "Si5–H6": 1.66, "Si5–Si7": 2.37, "Si7–H8": 1.49, "Si7–H9": 1.49, "Si7–H10": 1.5}, "bader_charge_e": 0.31, "bader_charges_e": {"Si1": 1.71, "Si5": 0.4, "Si7": 2.16}, "work_function_eV": {"the_layer_alone": 5.66, "with_it": 5.38}, "wavenumbers_cm-1": "85 132 159 174 196 227 251 271 325 444 477 502 505 542 601 651 685 828 897 921 931 1065 1295 1521 1728 2136 2159 2164 2183 2191", "to_the_nearest_spectators_Å": ["H6–Cl(l) 2.54", "H2–Cl(l) 2.62", "H3–Cl(l) 2.93"], "structure_Å": "Si1 0.00 0.00 1.30; H2 -1.16 0.55 2.04; H3 0.56 1.44 0.53; H4 1.14 -0.06 2.25; Si5 -0.64 -2.32 0.72; H6 -2.08 -1.50 0.62; Si7 -0.36 -3.19 2.90; H8 0.24 -4.55 2.98; H9 -1.69 -3.12 3.59; H10 0.56 -2.21 3.56; Si(s) 1.23 -1.36 -0.76; Co(s) 0.27 0.80 -0.85; Co(s) -0.29 -2.93 -1.50; Si(s) -1.83 -4.60 -0.65; Co(s) -2.67 -2.23 -0.65; Cl(l) -4.30 -2.71 0.89; Cl(l) -3.71 -0.04 2.23; Cl(l) 0.70 4.24 1.38"}, "notes_on_the_results": {"doubts": ["SiH3SiHSiH3*, with the layer, moves an atom of the slab by about 1.61 Å, so it doesn't simply lie on the face as that was cut."]}, "run_times": ["a search for a fragment's layers with the learned potential PET-MAD (114 atoms): 3,923 s on 16 vCPUs (AMD EPYC).", "anneals by molecular dynamics, and relaxations with a learned potential, and not DFT (106 atoms): 85 s on one shared H100.", "relaxations with a learned potential, and not DFT, 2 runs (106 to 116 atoms): 1 s each on one shared H100.", "rev-vdW-DF2 relaxation of a slab in our DFT code, 7 runs (106 to 116 atoms): 85 to 244 s each on 16 vCPUs (AMD EPYC, Intel Xeon).", "rev-vdW-DF2 single point on a slab in our DFT code, with a search for lower electronic states, 3 runs (106 to 116 atoms): 36 to 889 s each on 16 vCPUs (AMD EPYC, Intel Xeon).", "a search for a fragment's poses with the learned potential PET-MAD (106 atoms): 774 s on 16 vCPUs (AMD EPYC).", "a search for a fragment's poses among spectators with the learned potential PET-MAD (116 atoms): 1,050 s on 16 vCPUs (AMD EPYC).", "r²SCAN+rVV10 single point on a slab in our DFT code, with a search for lower electronic states, 2 runs (106 to 116 atoms): 188 to 479 s each on 16 vCPUs (AMD EPYC, Intel Xeon).", "optB88-vdW single point on a slab in our DFT code, with a search for lower electronic states, 2 runs (106 to 116 atoms): 55 to 56 s each on 16 vCPUs (AMD EPYC).", "RPBE single point on a slab in our DFT code, with a search for lower electronic states, 2 runs (106 to 116 atoms): 47 to 146 s each on 16 vCPUs (AMD EPYC, Intel Xeon).", "rev-vdW-DF2 force constants of an adsorbate by finite differences in our DFT code, 2 runs (116 atoms): 441 to 1,550 s each on 16 vCPUs (AMD EPYC, Intel Xeon)."]}